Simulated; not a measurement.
{"formula": "Zr3Ni4Bi2Sb2", "space_group": "I-42m", "property": "band gap", "method": {"name": "HSE06, without phonons or spin–orbit coupling, but for the values that name the coupling", "program": "dft", "known_error": "In our tests on eight compounds of Cr, Fe, Co or Ni without moments, HSE06's gap was always wider than the measured one, by 0.5 to 2.3 eV, about as much as it lay above plain r²SCAN's."}, "notes": ["HSE06's band edges were sought on its k-mesh, at points where the ground state's bands lie at or near their edges, and where its own levels pointed to a narrower gap. So a place that symmetry doesn't fix is usually taken from those bands, and is only rough.", "The change that spin–orbit coupling makes to the gap is from HSE06 made self-consistent with it.", "Coordinates of k are in the reciprocal axes of the conventional cell."], "structure": {"cell": {"a": 6.12, "c": 12.205}, "sites": [["Zr", "2a", 0, 0, 0], ["Zr", "4d", 0, 0.5, 0.25], ["Ni", "8i", 0.2379, 0.2379, 0.1334], ["Bi", "4c", 0, 0.5, 0], ["Sb", "4e", 0, 0, 0.2619]], "relaxed_in": "r²SCAN", "starting_structure": "a calculated one from the Open Quantum Materials Database"}, "values": {"band_gap_eV": 0.6, "gap_type": "indirect", "valence_top_at": "zone-boundary point k = (0.5, 0.5, 0)", "conduction_bottom_at": "zone-boundary point k = (0, 0, 1)", "least_direct_gap_eV": 1.3, "least_direct_gap_at": "near k = (0.1, 0.1, 0)", "band_gap_with_spin_orbit_eV": 0.59, "least_direct_gap_with_spin_orbit_eV": 1.25}, "ground_state": {"method": "r²SCAN", "program": "dft", "energy_above_hull_meV_per_atom": 0, "band_gap_eV": 0.58, "band_gap_with_spin_orbit_eV": 0.57, "magnetic_order": "none"}, "run_times": {"this_property": ["HSE06 single point with band energies, 2 runs (11 atoms): 18 s (16 k-points, bands at 1 k-point) and 74 s (75 k-points, bands at 9 k-points) on 16 vCPUs (AMD EPYC).", "HSE06+SOC single point with band energies (11 atoms, 16 k-points, bands at 1 k-point): 3.0 min on 16 vCPUs (AMD EPYC).", "Together these used 72 vCPU-minutes."]}}